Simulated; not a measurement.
{"what": "the F 1s, In 3d and O 1s XPS lines at a defect", "defect": "a vacancy of O", "passivant": "2 F", "place": "6.7 Å into the amorphous In₃GaZn₂O₈ from interface 2, amorphous In₃GaZn₂O₈ over amorphous Al₂O₃", "stack": "amorphous Al₂O₃ on amorphous In₃GaZn₂O₈", "model": "The clean cell has 270 atoms and is 11.0 × 11.0 Å in the plane. It repeats 15 Å of amorphous In₃GaZn₂O₈ and 12 Å of amorphous Al₂O₃, with no vacuum. The periodic stack has 15 Å of amorphous In₃GaZn₂O₈ and 12 Å of amorphous Al₂O₃, with two abrupt interfaces and no hydrogen. Both glasses were melted and quenched together, with walls to keep their cations from mixing, on the learned potential NEP89, and then annealed on the learned potential PET-MAD, while a restraint kept the layers from polarising along the normal. This one was chosen from 8 that r²SCAN relaxed, by their energies, gaps, built-in fields and odd coordinations. It was quenched as InGaZnO₄, and In then replaced half of the Ga, evenly in depth and on the sites with more neighbours. r²SCAN aged it by keeping whichever of 882 local disturbances lowered it, and relaxed its atoms and its period at a fixed area. The glass rearranged on that replacement, with atoms moving by up to 2.1 Å, so a site may have other neighbours than in the InGaZnO₄ stack. It is one model of many possible local structures.", "method": "XPS binding energies by ΔSCF in VASP 6.6.1, with plane waves to 420 eV and PAW potentials, in the screened hybrid HSE06, the meta-GGA r²SCAN and the GGA PBEsol, each self-consistent. A binding energy is the total energy with one core electron taken from one atom, less the ground state's, with the atoms held. The valence electrons relax about the hole. The hole is spherical and has no spin, and the other core electrons are frozen, so there are no multiplets, spin–orbit splittings, satellites or widths. The structures were relaxed beforehand in our DFT code's HSE06. The runs have the one k-point (¼, ¼, ¼). The electron leaves the cell, and the hole's periodic images are removed by this study's own solution of Komsa and Pasquarello's model, with the layers' calculated optical permittivities. That leaves a lone hole at its nearest interface, with the thick layer on each side going on for ever, and with any layer of under 8.5 Å between them as it is. No layer has free carriers. The defect has the lowest form that a search found near its site, from starts that were built by rule or proposed by learned potentials. It's named as it was built, and its bonds show what it became. Only a few of the added and near atoms have a hole. Most near ones were picked for a bond to an added atom or for the largest change of their potential in our DFT code, so they aren't typical. Each charge has the spin that a search for lower electronic states found in our DFT code, and keeps it with the hole. Of the charges that stayed at the defect, those given are up to three that HSE06 has lowest as the Fermi level crosses the upper half of the gap of amorphous In₃GaZn₂O₈, with the one at its top, and the neutral one of a bare O vacancy. None under −4 was tried, and those over +4 only for some impurities and added protons. The defect's own images are removed by that model too, with static permittivities, and its cell is lined up with the clean stack at the far atoms. The PAW files are Al_GW, F, Ga_d, In_d, O and Zn. VASP's warning from BRMIX comes once, as a charged cell's run starts from neutral atoms' densities, and is harmless there. Where mixing didn't settle, a run went on by direct minimisation, and any error from FEXCP is that first try's.", "known_errors": "Against measurements, this study's HSE06 values (r²SCAN's at metals) were off on average by 0.32 eV (28.4%) in 55 shifts of atoms at interfaces or defects (with the right sign in 50 of the 51 of 0.3 eV or more), 0.33 eV (12.1%) in 16 shifts between layers (with the right sign in 16 of the 16 of 0.3 eV or more) and 0.42 eV (42% of a typical shift of 1 eV) in 38 lines counted from another element's or from a metal's Fermi level. Our marks are 25% with nine right signs in ten for each of the first two groups, and 0.5 eV for the third. By those, the first misses. Without GeO₂'s values, whose miss led us to change Ge's PAW file, the first group was 0.29 eV (26.6%) off, and the first misses. 49 more measured values have no calculated one. A measured peak's assignment to a bonding is itself often inferred, and some were measured on another shell, as Ga's and Ge's 3d. Of the shifts in the first two groups, In's 2 were 0.20 eV (41%) off, too small; O's 12 were 0.50 eV (32.1%) off. As a test of the frozen core, HSE06's shifts between gas molecules were set against all-electron ΔSCF in PySCF: F 1s was, on average over 9 shifts, 0.05 eV (3%) off, mostly too large; In 3d was, in one shift, within 0.01 eV (1%); O 1s was, on average over 15 shifts, 0.02 eV (1%) off. In r²SCAN, a cell of twice the area moved six shifts in three clean stacks by up to 0.04 eV (4% of a shift of 1 eV), and a 4 × 4 mesh of k-points by up to 0.01. A shift between two layers includes this model's interface dipole. Its error can only be judged from the band offsets, which have the functional's own error too. Over this study's defects the size checks average 0.02, 0.03 and 0.07 eV at charges 0, ±1 and ±2 (about 9, 3 and 6% of the initial-state changes), though far-reaching forms have none. At ±3 and ±4, where few have one, the correction for the defect's images averages 0.4 eV (25%). No higher charge has one, so those are the least sure. ", "notes": ["With the defect in charge 0, 18 bonds beyond the defect's own atoms have formed or broken, so the changes include a rearrangement of the stack."], "conventions": "A shift is positive where the binding energy is higher, and counts from a layer's mean line in the clean stack: In 3d and O 1s from that of the amorphous In₃GaZn₂O₈ and O 1s from that of the amorphous Al₂O₃. A mean line is that of the layer's regular inner atoms, with their mean initial state and the mean screening of up to three of them. A shift's initial-state part is that of the core's Kohn–Sham level in the ground state, and its final-state part is the rest, which comes from how the hole is screened. Where both layers have an element, each atom's shift counts from the layer in which it lies. No shift between the two layers is given, since this model's interface dipole is probably far from a real stack's. Each binding energy is calculated as a difference from the same line in a gas, and put on an absolute scale by the measured F 1s at 694.23 eV in HF (as given in Huang, J. Chem. Theory Comput., 20, 7990, 2024) and O 1s at 539.9 eV in H₂O (as given in Huang, J. Chem. Theory Comput., 20, 7990, 2024). A shift uses no measured value. The valence edge of amorphous In₃GaZn₂O₈ is its bulk's, at the layer's middle in the clean stack, in each functional's own bands, and a crystal's includes spin–orbit coupling. Its distance from this cell's last filled level is our DFT code's, with r²SCAN's for PBEsol. A measurement from the Fermi level is higher by that level's height over the edge. An IAO charge is an atom's charge in our DFT code's intrinsic atomic orbitals, in HSE06, without the hole. Atoms keep their numbers in the clean stack. A depth counts from the plane that divides two layers, which an interface's own atoms can lie on either side of. Interface 1 is amorphous In₃GaZn₂O₈ under amorphous Al₂O₃. Interface 2 is amorphous In₃GaZn₂O₈ over amorphous Al₂O₃. Added atoms follow the last. A change is an atom's binding energy with the defect, less its own in the clean stack. Places in Å count from the defect's centre, with z across the layers.", "mean_lines_of_the_clean_stack": [{"line": "In 3d", "layer": "amorphous In₃GaZn₂O₈", "inner_atoms": 18, "of_which_a_hole_counts_in_the_mean": 3, "shift_eV": "the zero", "In 3d binding energy from the valence edge of amorphous In₃GaZn₂O₈, less that of gaseous InCl₃ from the vacuum, eV": {"HSE06": -11.09, "r²SCAN": -10.31, "PBEsol": -10.1}, "standard_deviation_of_their_initial_state_shifts_in_PBEsol_eV": 0.25, "slope_of_the_layer's_initial_state_shifts_along_z_in_PBEsol_eV_per_nm": 0.07, "part of the line that is screening by the other layers, in the continuum model, eV": 0.03}, {"line": "O 1s", "layer": "amorphous In₃GaZn₂O₈", "inner_atoms": 47, "of_which_a_hole_counts_in_the_mean": 3, "shift_eV": "the zero", "O 1s binding energy from the valence edge of amorphous In₃GaZn₂O₈, eV": {"HSE06": 527.79, "r²SCAN": 528.61, "PBEsol": 528.94}, "standard_deviation_of_their_initial_state_shifts_in_PBEsol_eV": 0.36, "slope_of_the_layer's_initial_state_shifts_along_z_in_PBEsol_eV_per_nm": 0.07, "part of the line that is screening by the other layers, in the continuum model, eV": 0.03}, {"line": "O 1s", "layer": "amorphous Al₂O₃", "inner_atoms": 37, "of_which_a_hole_counts_in_the_mean": 3, "shift_eV": "the zero", "standard_deviation_of_their_initial_state_shifts_in_PBEsol_eV": 0.4, "slope_of_the_layer's_initial_state_shifts_along_z_in_PBEsol_eV_per_nm": 0.36, "part of the line that is screening by the other layers, in the continuum model, eV": -0.06}], "the_same_atoms_in_the_clean_stack": [{"atom": "In37", "place": "6.5 Å into the amorphous In₃GaZn₂O₈ from interface 2", "bonds_angstrom": {"O242": 2.019, "O203": 2.102, "O100": 2.114, "O261": 2.129, "O75": 2.184}, "iao_charge": 1.18, "In 3d shift, eV": {"HSE06": -0.38, "r²SCAN": -0.36, "PBEsol": -0.31}, "parts_of_PBEsol's_shift_eV": {"initial_state": -0.32, "final_state": 0.01}}, {"atom": "O68", "place": "6.9 Å into the amorphous In₃GaZn₂O₈ from interface 2", "bonds_angstrom": {"Ga1": 1.815, "Zn52": 1.891, "Zn57": 1.966}, "bond_angles_degrees": [100, 118, 141], "iao_charge": -1.1, "O 1s shift, eV": {"HSE06": 0.47, "r²SCAN": 0.49, "PBEsol": 0.43}, "parts_of_PBEsol's_shift_eV": {"initial_state": 0.16, "final_state": 0.27}}], "with_the_defect": [{"charge": "0", "net_spin_moment_mu_B": 0, "Fermi levels at which our DFT code's HSE06 has it lowest of the charges that stayed at the defect, in eV over the valence edge of amorphous In₃GaZn₂O₈ where that layer comes nearest, in a gap of 2.26 eV": [0.0, 2.26], "place": "6.6 Å into the amorphous In₃GaZn₂O₈ from interface 1", "new_bonds_angstrom": {"Ga11–O264": 2.03, "Ga16–O198": 2.17, "In17–F271": 2.2, "In23–O127": 2.35, "In26–O214": 2.34, "In31–O106": 2.33, "In33–O206": 2.35, "In33–O242": 2.25, "In34–O256": 2.37, "In36–F271": 2.24, "In36–F272": 2.15, "In37–O68": 2.31, "In37–F271": 2.27, "In38–O224": 2.11, "Zn43–F272": 2.07, "Zn44–O104": 2.11, "Zn48–O67": 2.06, "O134–Al171": 2.0}, "broken_bonds_angstrom": {"In21–O72": 3.12, "In26–O198": 3.36, "In31–O206": 3.73, "In33–O67": 3.65, "In34–O243": 3.54, "In36–O224": 3.82, "Zn43–O70": 2.59, "Zn44–O264": 2.87, "Zn48–O76": 2.71, "O134–Al179": 2.64}, "atoms_with_a_hole": [{"atom": "F271", "which": "added", "place": "6.8 Å into the amorphous In₃GaZn₂O₈ from interface 2", "bonds_angstrom": {"In17": 2.197, "In36": 2.238, "In37": 2.27}, "bond_angles_degrees": [99, 120, 132], "iao_charge": -0.5, "F 1s binding energy from the valence edge of amorphous In₃GaZn₂O₈, eV": {"HSE06": 682.31, "r²SCAN": 683.23, "PBEsol": 683.3}}, {"atom": "F272", "which": "added", "place": "4.2 Å into the amorphous In₃GaZn₂O₈ from interface 1", "bonds_angstrom": {"Zn43": 2.07, "In36": 2.151}, "bond_angles_degrees": [86], "iao_charge": -0.63, "F 1s binding energy from the valence edge of amorphous In₃GaZn₂O₈, eV": {"HSE06": 681.47, "r²SCAN": 682.38, "PBEsol": 682.52}}, {"atom": "In37", "which": "bonded to the added F", "place": "6.6 Å into the amorphous In₃GaZn₂O₈ from interface 2", "bonds_angstrom": {"O203": 2.064, "O242": 2.117, "O261": 2.123, "O100": 2.139, "F271": 2.27, "O68": 2.31}, "iao_charge": 1.19, "In 3d shift, eV": {"HSE06": 0.04, "r²SCAN": 0.05, "PBEsol": 0.05}, "parts_of_PBEsol's_shift_eV": {"initial_state": -0.01, "final_state": 0.06}, "change_eV": {"HSE06": 0.42, "r²SCAN": 0.41, "PBEsol": 0.37}, "parts_of_PBEsol's_change_eV": {"initial_state": 0.31, "final_state": 0.06}}, {"atom": "O68", "which": "5.3 Å from the defect's centre", "place": "6.9 Å into the amorphous In₃GaZn₂O₈ from interface 2", "bonds_angstrom": {"Ga1": 1.875, "Zn52": 1.953, "Zn57": 2.053, "In37": 2.31}, "iao_charge": -1.02, "O 1s shift, eV": {"HSE06": 1.18, "r²SCAN": 1.15, "PBEsol": 1.09}, "parts_of_PBEsol's_shift_eV": {"initial_state": 0.97, "final_state": 0.12}, "change_eV": {"HSE06": 0.71, "r²SCAN": 0.66, "PBEsol": 0.65}, "parts_of_PBEsol's_change_eV": {"initial_state": 0.81, "final_state": -0.16}}], "near_atoms_angstrom": {"In36": [0.25, -0.58, 1.06], "F271": [0.29, -0.75, -1.17], "O206": [1.63, 0.96, 0.9], "O245": [-1.68, -1.36, 0.95], "O243": [-0.48, 1.52, -1.83], "In33": [1.67, 1.32, -1.43], "F272": [-0.76, 0.75, 2.41], "O261": [0.77, -2.62, 0.46], "In17": [-1.49, -0.22, -2.35], "O242": [2.75, -0.58, -0.87], "Zn56": [0.74, 2.68, 1.1], "O224": [-1.17, 2.95, 0.8], "In37": [1.82, -2.41, -1.38], "O70": [0.64, -1.44, 2.98], "O64": [-1.52, -2.46, -2.07], "Zn43": [-1.9, -0.9, 2.96], "O131": [-0.46, -1.0, -4.04], "O85": [-3.37, 0.4, 2.58], "In6": [-2.95, 2.38, 1.95], "In31": [1.29, -0.16, 4.44], "O112": [0.23, 1.64, 4.87], "O68": [3.95, -3.28, -1.14]}, "PBEsol's initial-state changes of the near atoms' lines, with no hole, eV": {"In36 3d": -0.02, "O206 1s": 0.25, "O245 1s": 0.11, "O243 1s": -0.46, "In33 3d": 0.17, "O261 1s": 0.15, "In17 3d": -0.3, "O242 1s": 0.68, "Zn56 2p": -0.05, "O224 1s": -0.36, "In37 3d": 0.31, "O70 1s": -0.16, "O64 1s": -0.17, "Zn43 2p": -0.02, "O131 1s": -0.11, "O85 1s": 0.18, "In6 3d": -0.24, "In31 3d": 0.1, "O112 1s": -0.14}}], "agreement_of_the_functionals_on_the_changes": {"margin": 0.1, "all methods": {"on_each_atom's_sign": {"agree": 2, "disagree": 0}, "on_each_pair's_order": {"agree": 1, "disagree": 0}}, "r²SCAN against HSE06": {"on_each_atom's_sign": {"agree": 2, "disagree": 0}, "on_each_pair's_order": {"agree": 1, "disagree": 0}, "mean_difference": -0.03, "mean_absolute_difference_as_percent_of_the_mean_size": 5.3, "mean_absolute_difference_in_changes_between_atoms_as_percent_of_their_mean_size": 13.8}, "PBEsol against HSE06": {"on_each_atom's_sign": {"agree": 2, "disagree": 0}, "on_each_pair's_order": {"agree": 1, "disagree": 0}, "mean_difference": -0.055, "mean_absolute_difference_as_percent_of_the_mean_size": 9.7, "mean_absolute_difference_in_changes_between_atoms_as_percent_of_their_mean_size": 3.4}}, "median minutes for one hole on 32 CPUs, with each functional starting from the last one's orbitals": {"PBEsol": 5.7, "r²SCAN": 5.5, "HSE06": 55.0}, "run_times": ["single points of the ground state in VASP, in PBEsol, then r²SCAN, then HSE06, 2 runs (270 to 271 atoms): 5,388 to 5,611 s each on 32 vCPUs (AMD EPYC).", "single points with a core hole in VASP, in PBEsol, then r²SCAN, then HSE06, 15 runs (270 to 271 atoms): 2,311 to 4,992 s each on 32 vCPUs (AMD EPYC, Intel Xeon)."]}